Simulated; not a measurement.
{"formula": "Mg5PdIn2Ga2", "space_group": "P4/mbm", "property": "plasma frequency and Fermi velocity", "method": {"name": "r²SCAN", "program": "The DFT code and BoltzTraP2 26.3.1", "known_error": "In our tests on 28 metals, its plasma frequencies missed the measured ones by 13% in the median and were mostly too high, most of all in the magnets Fe and FeSn, at 1.7 and 2.6 times the measured."}, "notes": ["BoltzTraP2 interpolated the bands from 2382 irreducible k-points. The sums over the Fermi surface are at 300 K, without spin–orbit coupling. The plasma frequency is Drude's, unscreened. All electrons are taken to have one mean free path λ, which isn't calculated. Correlations that make electrons heavier are left out."], "structure": {"cell": {"a": 11.659, "c": 3.046}, "sites": [["Mg", "2c", 0, 0.5, 0.5], ["Mg", "8j", 0.0298, 0.1909, 0.5], ["Pd", "2a", 0, 0, 0], ["In", "4g", 0.1884, 0.6884, 0], ["Ga", "4g", 0.3611, 0.8611, 0]], "relaxed_in": "r²SCAN", "starting_structure": "a calculated one from the Alexandria database"}, "values": {"plasma_frequency_eV": 4.98, "rms_fermi_velocity_1e5_m_per_s": 7.79, "resistivity_times_mean_free_path_1e-16_ohm_m2": 17.0, "lowest_plasma_frequency_eV": 4.42, "highest_plasma_frequency_eV": 5.95, "resistivity_times_mean_free_path_along_best_axis_1e-16_ohm_m2": 12.7, "resistivity_times_mean_free_path_along_worst_axis_1e-16_ohm_m2": 20.4}, "ground_state": {"method": "r²SCAN", "program": "dft", "energy_above_hull_meV_per_atom": 77, "magnetic_order": "none"}, "notes_on_the_results": {"notes": ["The plasma frequency is 4.42 eV in the ab plane and 5.95 along c, with a root mean square of 4.98. On their own k-mesh, these sums have 0.32 states per eV and atom at the Fermi level.", "The resistivity times λ is 20.4 × 10⁻¹⁶ Ω m² in the ab plane and 12.7 along c, with a harmonic mean of 17.0."]}, "run_times": {"this_property": ["r²SCAN single point with band energies, 12 runs (20 atoms, 112 k-points): from 11 s (bands at 72 k-points) to 2.1 min (bands at 1,191 k-points) on 16 vCPUs, summing to 12 min.", "BoltzTraP2, band interpolation and Boltzmann transport, 6 runs (20 atoms): from 7 s (9 bands, 33 irreducible k-points) to 46 s (10 bands, 2,382 irreducible k-points) on 4 vCPUs (AMD EPYC), summing to 91 s.", "Together these used 3.2 vCPU-hours."]}}